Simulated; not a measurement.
{"formula": "CsAg5Te3", "space_group": "P4_2/mnm", "property": "point defect", "of": {"defect": "Sb on Te's site", "site": ["Te", "8i", 0.1765, 0.6146, 0]}, "method": {"name": "r²SCAN+rVV10 supercell at one k-point, searched from several starting structures in PBEsol, corrected for its size, and set against HSE06's band edges", "program": "VASP 6.6.1, with our DFT code for the band edges and the permittivity, and pydefect 0.10.1 for the correction", "known_error": "Twenty-four acceptors' levels were 0.26 eV from measured ones on average, and mostly too deep; formation energies were 0.5 eV off for Schottky and Frenkel pairs, nearly all in halides, and a like calculation of neutral oxygen vacancies was 0.8 eV off."}, "notes": ["Only the nearest neighbours are listed, so longer bonds may be left out.", "The remaining notes are on the crystal's structure and ground state.", "The ground state's band edges weren't searched for again with spin–orbit coupling, so its gap with that may be too wide. The ground state's two gaps alone don't show whether spin–orbit coupling has inverted the bands.", "r²SCAN+rVV10 puts Cu's and Ag's filled d levels too high, so such a compound's gap is typically 0.6 to 1.1 eV too narrow, and can close."], "caution": "Some of these results are doubtful; see the notes after them.", "values": {"host_band_gap_eV": 0.52, "stable_charges": [0, -1], "transition_levels": [{"charges": "0/-1", "above_valence_band_eV": 0.02, "below_conduction_band_eV": 0.5, "kind": "shallow acceptor"}], "formation_energy_with_fermi_level_at_valence_band_top_eV": {"0": 0.81, "-1": 0.83}, "formation_energy_with_fermi_level_in_mid_gap_eV": 0.57, "growth_for_these_energies": {"favours_the_defect": "most", "chemical_potentials_from_elements_at_0_K_eV": {"Sb": 0.0, "Te": -0.28}, "in_equilibrium_with": ["elemental Ag", "elemental Sb", "solid CsAg₃Te₂ from the Materials Project"]}}, "structure": {"cell": {"a": 14.619, "c": 4.547}, "sites": [["Cs", "4f", 0.1114, 0.1114, 0], ["Ag", "4g", 0.1802, 0.8198, 0], ["Ag", "8i", 0.0143, 0.3977, 0], ["Ag", "8i", 0.211, 0.415, 0], ["Te", "4f", 0.3998, 0.3998, 0], ["Te", "8i", 0.1765, 0.6146, 0]], "relaxed_in": "r²SCAN+rVV10", "starting_structure": "a measured one from the Crystallography Open Database"}, "ground_state": {"method": "r²SCAN+rVV10", "program": "our DFT code", "energy_above_hull_meV_per_atom": 0, "magnetic_order": "none"}, "notes_on_the_results": {"notes": ["Charges from +1 to −1 were calculated, in a supercell of 108 atoms whose images lie 13.6 Å apart. There, at one mean-value k-point, away from Γ, VASP relaxed nine defect structures with PBEsol, and then, with r²SCAN+rVV10, the best at each charge that the defect held. A relaxation stops, often at its first step in the second functional, once it is predicted to gain under 4 meV more in the first or 8 meV in the second, and that gain is counted. One that runs out of steps may have up to 50 meV left. The size correction (after Kumagai and Oba) uses a static permittivity taken as 15.7 to 19.2 by axis. In our DFT code's perturbation theory with r²SCAN a polar vibration is too near zero in frequency to fix the permittivity, and that vibration is taken as real and very soft. That functional gives this crystal a direct gap of only 0.20 eV, so the permittivity is a rough one, from a coarse k-mesh that avoids the points of high symmetry. Of two sites it is on the one that is lowest at a charge of −1, by 0.80 eV in PBEsol. Its other charges were started only there, and on another site its levels may differ.", "Aligned by the mean electrostatic potential, HSE06's valence-band top lies 0.28 eV below r²SCAN+rVV10's, and its conduction-band bottom 0.10 eV above r²SCAN+rVV10's, whose gap is 0.15 eV with the supercell's settings. These values leave out spin–orbit coupling, which narrows the ground state's gap by 0.09 eV. Unless it is said below, a deep level stays put while those edges move, so its depth changes by that edge's shift.", "The level (0/−1) is shallow: no deeper state of its hole was found by a search that began in PBEsol, and a hydrogen-like model with a calculated band mass of 0.44 free-electron masses binds it by roughly 0.021 eV.", "At a charge of −1, it has 7 Ag at 2.79 to 2.91 Å and 2 Cs at 3.81 Å, where Te had 7 Ag at 2.80 to 3.00 Å and 2 Cs at 3.85 Å.", "With the Fermi level at the valence-band top, the formation energy is 1.06 eV at a charge of +1. By these runs that charge is never stable, and in a larger cell the defect may not keep it."]}, "run_times": {"this_property": ["Our DFT code, r²SCAN single point (36 atoms, 12 k-points): 41 s on 4 vCPUs (AMD EPYC).", "Our DFT code, r²SCAN single point (36 atoms, 40 k-points): 25 s on 16 vCPUs (AMD EPYC).", "Our DFT code, r²SCAN single point with band energies, 2 runs (36 atoms, 32 k-points): 27 s (bands at 3 k-points) and 40 s (bands at 33 k-points) on 16 vCPUs.", "Our DFT code, HSE06 single point, 2 runs (36 atoms, 6 k-points): 3.0 to 3.5 min each on 32 vCPUs (Intel Xeon).", "Our DFT code, HSE06 single point with band energies (36 atoms, 6 k-points, bands at 3 k-points): 6.0 min on 32 vCPUs (Intel Xeon).", "Our DFT code, r²SCAN single point with band energies (36 atoms, 20 k-points, bands at 4 k-points): 49 s on 16 vCPUs (Intel Xeon).", "Our DFT code, r²SCAN DFPT permittivity and Born charges with their ground state (36 atoms, 12 k-points): 21 min on 16 vCPUs (AMD EPYC).", "Our DFT code, r²SCAN DFPT Γ-point phonons with their ground state (36 atoms, 12 k-points): 8.6 h on 16 vCPUs (Intel Xeon).", "pydefect, finite-size charge corrections, 9 runs: 2 to 3 s each on 4 vCPUs (AMD EPYC), summing to 20 s.", "Its runs, timed or not, include those on the perfect crystal, and any on an element, but not those behind its hull of competing phases."]}}